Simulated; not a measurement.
{"formula": "LaMoGe3", "space_group": "P6_3/mmc", "property": "relaxed structure and formation energy", "method": {"name": "r²SCAN", "program": "dft", "known_error": "On alloys and other crystals with few anions or none in our tests, it missed measured formation enthalpies by 0.05 eV per atom and volumes by 1.5% on average. Its competing phases and elements may have used any of our builds. Put on one zero, their energies agreed within 0.13 meV per atom in nine of ten, but about one magnetic run in fifty ended in another state."}, "notes": ["A learned potential took the relaxation's first steps, and DFT finished it. No distortion of lower symmetry was looked for, except any that an order of spins or orbitals brings, so the crystal may be unstable against one.", "The hull is built from a list of measured and predicted phases of these elements, in the same method. Most of those were relaxed by a learned potential and then loosely by DFT, which in a few left the potential's cell as it was.", "In our tests the cohesive energies of 22 transition metals missed by 0.4 eV per atom on average, and a compound carries its elements' errors in proportion.", "The states at the Fermi level are averaged over about 0.1 eV.", "The formation energy is relative to double hcp La, bcc Mo and diamond Ge.", "Our list of phases has no other structure of this formula, so none was compared."], "values": {"formation_energy_eV_per_atom": -0.514, "energy_above_hull_meV_per_atom": 10, "cohesive_energy_eV_per_atom": 4.75, "band_gap_eV": 0.0, "states_at_fermi_level_per_eV_per_atom": 0.32, "unenhanced_sommerfeld_coefficient_mJ_per_K2_per_mol_of_atoms": 0.75, "density_g_per_cm3": 7.57, "volume_Å3_per_atom": 19.87, "magnetic_order": "none", "dimensions_of_bonding": 3, "is_polar": false, "nearest_neighbours_Å": {"Ge–Ge": 2.55, "Mo–Ge": 2.6, "La–Ge": 3.16}, "neighbours": {"La": "12 Ge (6 at 3.16 and 6 at 3.25 Å) [distorted anticuboctahedron]", "Mo": "6 Ge at 2.60 Å and 2 Mo at 2.90 Å", "Ge": "2 Ge at 2.55 Å, 2 Mo at 2.60 Å and 4 La (2 at 3.16 and 2 at 3.25 Å)"}, "shortest_distances_of_other_pairs_Å": {"La–Mo": 3.91}, "lowest_mixture_of_other_formulas": [{"formula": "La3Ge5", "space_group": "Fdd2", "share_of_atoms": 0.533, "formation_energy_eV_per_atom": -0.855, "structure_is_from": "the Materials Project"}, {"formula": "MoGe2", "space_group": "Pnma", "share_of_atoms": 0.36, "formation_energy_eV_per_atom": -0.144, "structure_is_from": "the Materials Project"}, {"formula": "Mo3Ge", "space_group": "Pm-3n", "share_of_atoms": 0.107, "formation_energy_eV_per_atom": -0.155, "structure_is_from": "the Materials Project"}], "energy_above_that_mixture_meV_per_atom": 10}, "structure": {"cell": {"a": 6.291, "c": 5.796}, "sites": [["La", "2c", "1/3", "2/3", 0.25], ["Mo", "2a", 0, 0, 0], ["Ge", "6h", 0.8017, 0.6034, 0.25]], "relaxed_in": "r²SCAN", "before_relaxation": {"source": "a calculated one, made by putting other elements into a structure from the Materials Project or the Crystallography Open Database and relaxing it with the learned potential PET-OMat", "space_group": "P6_3/mmc", "cell": {"a": 6.348, "c": 5.766}, "sites": [["La", "2c", "1/3", "2/3", 0.25], ["Mo", "2a", 0, 0, 0], ["Ge", "6h", 0.8022, 0.6044, 0.25]]}}, "notes_on_the_results": {"notes": ["The relaxed crystal is itself among the listed phases, one built by analogy with a form of LaCrGe₃.", "No lower state came from starting with parallel or opposed spins."]}, "run_times": {"relaxation_and_ground_state": ["The learned potential PET-MAD, first guess at the structure, which DFT may not use (10 atoms): 17 s on 4 vCPUs (AMD EPYC).", "r²SCAN single point, 9 runs: from 7 s (10 atoms, 6×6×6 k-mesh, light settings) to 76 s (20 atoms, 108 k-points, spin-polarised, light settings) on 4 vCPUs, summing to 4.1 min.", "r²SCAN single point, 2 runs (spin-polarised, light settings): 7 s (10 atoms, 6×6×6 k-mesh) and 13 s (20 atoms, 108 k-points) on 16 vCPUs (AMD EPYC).", "r²SCAN relaxation (10 atoms, 252 k-points, 5 steps): 5 s on 16 vCPUs (AMD EPYC).", "r²SCAN single point with band energies (10 atoms, 7×7×7 k-mesh, bands at 132 k-points): 17 s on 4 vCPUs (Intel Xeon 6975P-C).", "Together these used 25 vCPU-minutes."]}}